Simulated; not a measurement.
{"formula": "RuAl", "space_group": "Pm-3m", "property": "relaxed structure and ground state", "method": {"name": "PBE", "program": "dft", "in_general": "The crystal is relaxed with density functional theory in a plane-wave PAW code, using PBE, a GGA functional, with spin. DFT starts from a learned potential's guess (PET-MAD or PET-OMat) where that lies near the starting structure, and from the starting structure too where the guess goes far. A few collinear magnetic orders are tried wherever a moment survives, and the relaxation keeps the starting symmetry unless such an order lowers it. All this is at 0 K, for perfectly ordered crystals, without zero-point energy, spin–orbit coupling, a Hubbard U or long-range dispersion forces."}, "values": {"volume_Å3_per_atom": 13.55, "density_g_per_cm3": 7.85, "formation_energy_eV_per_atom": -0.639, "band_gap_eV": 0.0, "magnetic_order": "none"}, "structure": {"cell": {"a": 3.004}, "sites": [["Ru", "1a", 0, 0, 0], ["Al", "1b", 0.5, 0.5, 0.5]], "relaxed_in": "PBE", "starting_structure": "a measured one from the Crystallography Open Database", "before_relaxation": {"space_group": "Pm-3m", "cell": {"a": 2.992}, "sites": [["Ru", "1a", 0, 0, 0], ["Al", "1b", 0.5, 0.5, 0.5]]}}, "measured": ["Measured at an unlisted temperature: a = 2.992 Å (Acta Metallurgica 41, 863, 1993; COD 1527371). The relaxed volume is 1.2% larger."], "notes_on_the_results": {"notes": ["Relaxed RuAl: space group Pm-3m, 2 atoms in the primitive cell, 13.55 Å³ per atom, 7.85 g/cm³", "Neighbours: Ru has 8 Al at 2.60 Å and 6 Ru at 3.00 Å. Al has 8 Ru at 2.60 Å and 6 Al at 3.00 Å.", "Formation energy: −0.639 eV per atom, from hcp Ru (space group P6_3/mmc) and fcc Al (space group Fm-3m).", "Magnetism: no moments. No lower state came from starting with parallel or opposed spins.", "Band gap (PBE): none, so it is a metal. The density of states at the Fermi level, averaged over about 0.1 eV, is 0.83 per eV per atom."]}, "run_times": {"this_calculation": ["PBE single point, 7 runs: from 1 s (2 atoms, 500 k-points, spin-polarised) to 5 s (4 atoms, 1,024 k-points, spin-polarised, light settings) on 4 vCPUs (AMD EPYC), summing to 15 s.", "PBE relaxation, 2 runs (2 atoms): 3 s (3,456 k-points, 5 steps) and 5 s (8,788 k-points, 4 steps) on 4 vCPUs (AMD EPYC).", "PBE single point with band energies (2 atoms, 1,458 k-points, bands at 288 k-points): 1 s on 4 vCPUs (AMD EPYC).", "Together these used 96 vCPU-seconds."]}}